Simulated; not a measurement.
{"formula": "C6H8Cl2N2Pt", "space_group": "P2/c", "property": "relaxed structure and formation energy", "method": {"name": "r²SCAN+rVV10", "program": "dft", "known_error": "On molecular and organic crystals with hydrogen in our tests, none with a Hubbard U, it put 14 formation energies 0.1 eV per atom below their measured enthalpies, and made volumes 5% too small, on average. Its competing phases and elements may have used any of our builds. Put on one zero, their energies agreed within 0.13 meV per atom in nine of ten, but about one magnetic run in fifty ended in another state."}, "notes": ["The values with spin–orbit coupling rest on a further run, with no atom moved. All the others leave it out.", "The hull is built from a list of measured and predicted phases of these elements, in the same method. Most of those were relaxed by a learned potential and then loosely by DFT, which in a few left the potential's cell as it was.", "In our tests the cohesive energies of 22 transition metals missed by 0.4 eV per atom on average, and a compound carries its elements' errors in proportion.", "The formation energy leaves out zero-point energy, which matters with so much hydrogen, and in our tests those of compounds rich in N–H bonds lay 0.06 to 0.19 eV per atom below their measured enthalpies.", "The cohesive energy is relative to free atoms, and not to free molecules.", "An organic compound can lie far above the hull and still keep, since its bonds change only over high barriers.", "The groups are judged by their atoms' distances, and leave out bonds to metals.", "A label such as H1 counts that element's sites, in the structure's order.", "The formation energy is relative to N₂ molecules, H₂ molecules, fcc Pt, graphite and Cl₂ molecules.", "Our list of phases has no other structure of this formula, so none was compared."], "caution": "Some of these results are doubtful; see the notes after them.", "values": {"formation_energy_eV_per_atom": -0.233, "energy_above_hull_meV_per_atom": 213, "cohesive_energy_eV_per_atom": 4.62, "band_gap_eV": 1.74, "gap_is_direct": false, "least_direct_gap_eV": 1.79, "density_g_per_cm3": 2.92, "volume_Å3_per_atom": 11.2, "magnetic_order": "none", "formation_energy_with_spin_orbit_eV_per_atom": -0.23, "band_gap_with_spin_orbit_eV": 1.69, "least_direct_gap_with_spin_orbit_eV": 1.73, "covalent_groups_of_non_metals_per_formula_unit": {"C6H8N2": 1}, "dimensions_of_bonding": 0, "is_polar": false, "nearest_neighbours_Å": {"N–H": 1.02, "H–C": 1.08, "C–C": 1.38, "N–Pt": 2.03, "Pt–Cl": 2.33}, "neighbours": {"N": "2 H at 1.02 and 1.03 Å (108° apart), 1 C at 1.45 Å and 1 Pt at 2.03 Å (C–N–Pt 111°)", "H1 and H4": "1 C at 1.08 to 1.09 Å", "H2 and H3": "1 N at 1.02 to 1.03 Å, facing 1 Cl at 2.34 to 2.47 Å (N–H···Cl 135 to 151°)", "Pt": "2 N at 2.03 Å (84° apart) and 2 Cl at 2.33 Å [PtN₂Cl₂ square, angles 84 to 94°]", "C1": "2 C at 1.38 and 1.39 Å and 1 N at 1.45 Å", "C2 and C3": "1 H at 1.08 to 1.09 Å and 2 C at 1.39 Å (C–C–C 119 to 120°)", "Cl": "1 Pt at 2.33 Å"}, "shortest_distances_of_other_pairs_Å": {"Pt–Pt": 3.28}, "lowest_mixture_of_other_formulas": [{"formula": "NH4Cl", "space_group": "P-43m", "share_of_atoms": 0.632, "formation_energy_eV_per_atom": -0.706, "structure_is_from": "the Materials Project"}, {"formula": "C", "share_of_atoms": 0.316}, {"formula": "Pt", "share_of_atoms": 0.053}], "energy_above_that_mixture_meV_per_atom": 213}, "measured": ["Measured at an unlisted temperature: a = 7.087 Å, b = 10.446 Å, c = 6.692 Å and β = 116.61° (Konno and Matsushita, Acta Crystallographica E, 2017; COD 2311390). The relaxed volume is 4.0% smaller. In the measured cell, the relaxed fractional coordinates put every atom but H within 0.11 Å of its measured place, and every H within 0.29 Å. A measured place of H is often rough, above all where it was found with X-rays, which hardly see H and put it too near the atom that it is bonded to.", "Measured: volume 11.66 Å³/atom (296 K, diffraction)."], "structure": {"cell": {"a": 6.931, "b": 10.391, "c": 6.559, "beta": 115.76}, "sites": [["N", "4g", 0.2156, 0.1395, 0.3195], ["H", "4g", 0.1942, 0.415, 0.8155], ["H", "4g", 0.2841, 0.1328, 0.209], ["H", "4g", 0.3357, 0.1323, 0.4804], ["H", "4g", 0.3948, 0.3768, 0.3852], ["Pt", "2e", 0, 0.9944, 0.25], ["C", "4g", 0.1097, 0.2637, 0.2875], ["C", "4g", 0.1107, 0.4939, 0.2881], ["C", "4g", 0.2222, 0.3787, 0.3263], ["Cl", "4g", 0.2706, 0.1591, 0.8481]], "relaxed_in": "r²SCAN+rVV10", "before_relaxation": {"source": "a measured one from the Crystallography Open Database", "space_group": "P2/c", "cell": {"a": 7.087, "b": 10.446, "c": 6.692, "beta": 116.61}, "sites": [["N", "4g", 0.2137, 0.1408, 0.3334], ["H", "4g", 0.1818, 0.431, 0.822], ["H", "4g", 0.2856, 0.1347, 0.252], ["H", "4g", 0.3066, 0.1343, 0.4787], ["H", "4g", 0.363, 0.3776, 0.3984], ["Pt", "2e", 0, 0.9951, 0.25], ["C", "4g", 0.109, 0.2636, 0.2934], ["C", "4g", 0.109, 0.4919, 0.293], ["C", "4g", 0.2165, 0.3775, 0.3379], ["Cl", "4g", 0.2667, 0.1569, 0.8608]]}}, "notes_on_the_results": {"notes": ["DFT reaches this structure both by itself and after a learned potential has taken the relaxation's first steps. No distortion of lower symmetry was looked for, except any that an order of spins or orbitals brings, so the crystal may be unstable against one.", "The strongest bonds, judged by their lengths, form separate PtC₆N₂H₈Cl₂ groups, and the shortest contact between those is H–Cl at 2.34 Å. Between atoms other than H it is N–Cl at 3.28 Å.", "The relaxed crystal is itself among the listed phases, and the Materials Project or the COD lists a sample in its space group.", "No moments survive from a start with parallel spins.", "The band gap is indirect, from Γ to the zone-boundary point k = (0.5, 0, 0). The least direct gap lies at the zone-boundary point k = (0.5, 0, 0). Here k is in the reciprocal axes of the conventional cell.", "In our tests on crystals of molecules, so narrow a gap in r²SCAN+rVV10 was typically 25 to 40% narrower than HSE06's."]}, "run_times": {"relaxation_and_ground_state": ["The learned potential PET-MAD, first guess at the structure, which DFT may not use (38 atoms): 27 s on 4 vCPUs (AMD EPYC).", "r²SCAN+rVV10 single point, 2 runs (38 atoms, 24 k-points, spin-polarised): 13 to 16 s each on 16 vCPUs (Intel Xeon).", "r²SCAN+rVV10 single point (38 atoms, 20 k-points): 17 s on 4 vCPUs (Intel Xeon).", "r²SCAN+rVV10 relaxation, 4 runs (38 atoms): from 14 s (20 k-points, 9 steps) to 38 s (24 k-points, 12 steps) on 16 vCPUs, summing to 86 s.", "r²SCAN+rVV10 single point with band energies, 3 runs (38 atoms, 24 k-points): from 11 s (bands at 11 k-points) to 15 s (bands at 69 k-points) on 16 vCPUs (Intel Xeon), summing to 38 s.", "r²SCAN+rVV10+SOC single point with band energies (38 atoms, 20 k-points, bands at 13 k-points): 23 s on 16 vCPUs (Intel Xeon).", "Together these used 50 vCPU-minutes."]}}